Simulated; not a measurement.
{"formula": "HfW2Mn9", "space_group": "R-3m", "property": "altermagnetism and spin splitting", "method": {"name": "r²SCAN", "program": "dft", "known_error": "Its classing of a given order agreed with a second analysis for all 137 antiferromagnets in our tests, so it is as sure as the calculated order and structure."}, "notes": ["The values leave out spin–orbit coupling.", "The remaining notes are on the crystal's structure and ground state.", "r²SCAN can give a metal moments that are too large, or that the real one lacks, and can choose the wrong order.", "r²SCAN's large moments on Mn made several metals' volumes over 5% too large in our tests."], "caution": "The crystal's structure or ground state is in some doubt; see the notes after the results.", "structure": {"cell": {"a": 4.898, "c": 23.813}, "sites": [["Hf", "3a", 0, 0, 0], ["W", "6c", 0, 0, 0.1434], ["Mn", "3b", 0, 0, 0.5], ["Mn", "6c", 0, 0, 0.3373], ["Mn", "18h", 0.1614, 0.8386, 0.2464]], "relaxed_in": "r²SCAN", "starting_structure": "a calculated one from the Alexandria database"}, "values": {"is_altermagnet": false, "largest_spin_moment_within_a_sphere_μB": 3.02}, "ground_state": {"method": "r²SCAN", "program": "dft", "energy_above_hull_meV_per_atom": 168, "magnetic_order": "antiferromagnetic", "kind_of_order_is_decided_in_this_method": false}, "notes_on_the_results": {"notes": ["In the calculated order, spins are opposed in 2/3 of the Mn3–Mn3 pairs at 2.37 Å and in all of the Mn1–Mn3 pairs at 2.39 Å. An element's sites are numbered as they come in the structure. The real crystal's pattern can be another.", "It isn't an altermagnet, since a translation takes one spin's atoms to the other's, which makes the two spins' bands the same at every k-point. None of the orders that were searched is one.", "The remaining notes are on the crystal's structure and ground state.", "The magnetic order is undecided, since the lowest states are too close to rank with confidence.", "In its magnetic order, a distortion strains the crystal by up to 0.9% and shifts atoms by up to 0.07 Å, which is averaged out in the structure that is given."]}}